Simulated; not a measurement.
{"formula": "Dy6SbO12", "space_group": "R-3", "property": "relaxed structure and formation energy", "method": {"name": "r²SCAN", "program": "our DFT code", "known_error": "On compounds of trivalent lanthanides with 4f in the core in our tests, it missed measured volumes by 1.5% and five formation enthalpies by 0.1 eV per atom on average. Its competing phases and elements may have used any of our builds. Put on one zero, their energies agreed within 0.13 meV per atom in nine of ten, but about one magnetic run in fifty ended in another state."}, "notes": ["A learned potential took the relaxation's first steps, and DFT finished it. No distortion of lower symmetry was looked for, except any that an order of spins or orbitals brings, so the crystal may be unstable against one.", "The hull is built from a list of measured and predicted phases of these elements, in the same method. Most of those were relaxed by a learned potential and then loosely by DFT, which in a few left the potential's cell as it was.", "The states at the Fermi level are averaged over about 0.1 eV.", "A label such as O1 counts that element's sites, in the structure's order.", "Our list of phases has no other structure of this formula, so none was compared.", "Dy is calculated as trivalent, with its 4f electrons held in the core, so their moment and levels are left out. Its PAW file is pslibrary's, regenerated with an added f projector that was set by agreement with VASP.", "Holding 4f in the core leaves false steps in formation energy from one lanthanide to the next. In our tests against measurement, and relative to La₂O₃, the sesquioxides in plain r²SCAN are bound too weakly by 0.4 eV for each Pr, 0.25 for Nd and 0.1 for Sm, and too strongly by up to 0.1 for Tb to Er and 0.2 for Tm. Gd's and Lu's, with 4f in the valence, are 0.15 and 0.2 too weak on that scale. The steps are smaller in alloys. The energy above the hull mostly cancels these steps. A frozen 4f shell overstates the lanthanides' contraction.", "r²SCAN can give a metal moments that are too large, or that the real one lacks, and can choose the wrong order."], "caution": "Some of these results are doubtful; see the notes after them.", "structure": {"cell": {"a": 9.788, "c": 9.276}, "sites": [["Dy", "18f", 0.0488, 0.2596, 0.6495], ["Sb", "3a", 0, 0, 0], ["O", "18f", 0.0366, 0.2233, 0.4008], ["O", "18f", 0.0418, 0.193, 0.8896]], "relaxed_in": "r²SCAN", "before_relaxation": {"source": "a calculated one from the Alexandria database", "space_group": "R-3", "cell": {"a": 9.871, "c": 9.361}, "sites": [["Dy", "18f", 0.0482, 0.259, 0.6493], ["Sb", "3a", 0, 0, 0], ["O", "18f", 0.0362, 0.223, 0.4009], ["O", "18f", 0.0414, 0.1938, 0.8894]]}}, "values": {"formation_energy_eV_per_atom": -3.42, "energy_above_hull_meV_per_atom": 22, "band_gap_eV": 0.0, "states_at_fermi_level_per_eV_per_atom": 0.41, "unenhanced_sommerfeld_coefficient_mJ_per_K2_per_mol_of_atoms": 0.96, "density_g_per_cm3": 8.34, "volume_Å3_per_atom": 13.5, "magnetic_order_without_4f_moments": "ferromagnetic", "kind_of_order_is_decided_in_this_method": true, "net_moment_without_4f_moments_μB_per_formula_unit": 1.0, "dimensions_of_bonding": 3, "is_polar": false, "nearest_neighbours_Å": {"Sb–O": 2.0, "Dy–O": 2.21}, "neighbours": {"Dy": "7 O at 2.21 to 2.54 Å", "Sb": "6 O at 2.00 Å [SbO₆ octahedron, angles 84 to 96°]", "O1": "4 Dy at 2.21 to 2.33 Å", "O2": "1 Sb at 2.00 Å and 3 Dy (1 at 2.31, 1 at 2.36 and 1 at 2.54 Å)"}, "shortest_distances_of_other_pairs_Å": {"Dy–Sb": 3.54, "Dy–Dy": 3.56}, "lowest_mixture_of_other_formulas": [{"formula": "Dy3SbO7", "space_group": "C222_1", "share_of_atoms": 0.579, "formation_energy_eV_per_atom": -3.275, "structure_is_by_analogy": true}, {"formula": "Dy2O3", "space_group": "Ia-3", "share_of_atoms": 0.263, "formation_energy_eV_per_atom": -3.911, "structure_is_from": "the Materials Project"}, {"formula": "Dy2O2(O2)", "space_group": "C2/m", "share_of_atoms": 0.158, "formation_energy_eV_per_atom": -3.275, "structure_is_by_analogy": true}], "energy_above_that_mixture_meV_per_atom": 22}, "notes_on_the_results": {"notes": ["Through its 7 O, Dy shares edges with 8 Dy and 1 Sb, and corners with 2 Dy and 1 Sb. Through its 6 O, Sb shares edges with 6 Dy, and corners with 6 Dy.", "The formation energy is relative to hcp Dy (taken without spin, though weak 5d moments would lower that metal by about 20 meV per atom in r²SCAN with 4f frozen), rhombohedral Sb and O₂ molecules.", "The relaxed crystal is itself among the listed phases, one from Alexandria.", "Its Fermi level lies about 0.1 eV below a gap of about 4.2 eV, with 1 hole between them for every 19 atoms. The crystal's carriers and moments are those of holes in its anions' p bands. A functional without exact exchange spreads such holes too far, and so can a hybrid on the same symmetric structure. A real crystal would probably trap them, on single anions or in bonds between two, and not be a magnetic metal.", "Its bands and formation energy have no values with spin–orbit coupling, since VASP, which has to add it for this crystal, doesn't find our DFT code's moments in r²SCAN."]}, "run_times": {"relaxation_and_ground_state": ["The learned potential PET-OMat, first guess at the structure, which DFT may not use (19 atoms): 9 s on 4 vCPUs (Intel Xeon).", "Our DFT code, r²SCAN single point, 8 runs: from 8 s (19 atoms, 100 k-points, light settings) to 47 s (19 atoms, 100 k-points, spin-polarised, light settings) on 4 vCPUs, summing to 3.5 min.", "Our DFT code, r²SCAN single point, 2 runs (19 atoms, 325 k-points): 7 s and 14 s (spin-polarised) on 16 vCPUs (AMD EPYC).", "Our DFT code, r²SCAN relaxation (19 atoms, 160 k-points, spin-polarised, 6 steps): 11 s on 16 vCPUs (AMD EPYC).", "Our DFT code, r²SCAN single point with band energies, 2 runs (19 atoms, 325 k-points, spin-polarised): 3 s (bands at 32 k-points) and 4 s (bands at 172 k-points) on one H100 GPU."]}}